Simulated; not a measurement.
{"formula": "Sr2PdGa4Ge3", "space_group": "P-4m2", "property": "electric field gradients and quadrupole couplings", "method": {"name": "r²SCAN", "program": "our DFT code", "known_error": "In our tests on 74 crystals, 83 quadrupole couplings of various elements lay typically 10% from the measured ones, and within 25% four times in five, though small ones can be far off."}, "notes": ["The gradients are for atoms at rest. Vzz is the tensor's principal value of largest size. A coupling is the size of eQVzz/h, for the isotope's tabulated quadrupole moment Q (Stone, IAEA, INDC(NDS)-0833, 2021). A site's number counts its element's sites in the structure's order.", "The gradient at Pd is what is left of large parts that cancel. In our repeats of gradients over 0.3 × 10²¹ V/m² that passed our other checks, our DFT code's and VASP's sizes differed by over a quarter at 3 of 36 sites of Pd and 12 of 55 of Pt."], "caution": "Some of these results are doubtful; see the notes after them.", "values": {"sites": {"Sr": {"Vzz_1e21_V_per_m2": -2.13, "asymmetry": 0.86, "isotope": "87Sr", "quadrupole_coupling_size_MHz": 15.7, "highest_NQR_line_MHz": 2.45}, "Pd": {"Vzz_1e21_V_per_m2": -5.18, "asymmetry": 0.0, "isotope": "105Pd", "quadrupole_coupling_size_MHz": 82.6, "highest_NQR_line_MHz": 24.8}, "Ga1": {"Vzz_1e21_V_per_m2": -3.46, "asymmetry": 0.0, "Vzz_axis": "along c", "isotope": "69Ga", "quadrupole_coupling_size_MHz": 14.3, "highest_NQR_line_MHz": 7.16}, "Ga2": {"Vzz_1e21_V_per_m2": -3.94, "asymmetry": 0.0, "Vzz_axis": "along c", "isotope": "69Ga", "quadrupole_coupling_size_MHz": 16.3, "highest_NQR_line_MHz": 8.14}, "Ga3": {"Vzz_1e21_V_per_m2": -6.16, "asymmetry": 0.09, "Vzz_axis": "at right angles to c", "isotope": "69Ga", "quadrupole_coupling_size_MHz": 25.5, "highest_NQR_line_MHz": 12.7}, "Ge1": {"Vzz_1e21_V_per_m2": -10.9, "asymmetry": 0.0, "isotope": "73Ge", "quadrupole_coupling_size_MHz": 51.5, "highest_NQR_line_MHz": 8.59}, "Ge2": {"Vzz_1e21_V_per_m2": 0.74, "asymmetry": 0.62, "isotope": "73Ge", "quadrupole_coupling_size_MHz": 3.53, "highest_NQR_line_MHz": 0.569}}}, "structure": {"cell": {"a": 4.516, "c": 10.371}, "sites": [["Sr", "2g", 0, 0.5, 0.2435], ["Pd", "1a", 0, 0, 0], ["Ga", "1c", 0.5, 0.5, 0.5], ["Ga", "1d", 0, 0, 0.5], ["Ga", "2g", 0, 0.5, 0.8782], ["Ge", "1b", 0.5, 0.5, 0], ["Ge", "2g", 0, 0.5, 0.6293]], "relaxed_in": "r²SCAN", "starting_structure": "a calculated one from the Alexandria database"}, "ground_state": {"method": "r²SCAN", "program": "our DFT code", "energy_above_hull_meV_per_atom": 78, "magnetic_order": "none"}, "notes_on_the_results": {"notes": ["By Löwdin's projections, Ga1's p orbital along the axis of Vzz holds 0.72 electrons, and the two across it 0.59 each on average; Ga2's p orbital along the axis of Vzz holds 0.72 electrons, and the two across it 0.59 each on average; Ga3's p orbital along the axis of Vzz holds 0.86 electrons, and the two across it 0.66 each on average. These counts move charge from anions to cations, so they compare only between sites with like neighbours, and to about 0.03 electron. In our tests such counts followed large changes of a gradient, but not always those of about 10%.", "At Sr, Pd, Ge1 and Ge2, a coarser mesh of k-points may change the gradient by up to a quarter, or by 0.04 × 10²¹ V/m² where it is small.", "Where the asymmetry is near 1, Vzz's sign and axis say little."]}, "run_times": {"this_property": ["Our DFT code, r²SCAN single point with electric field gradients (10 atoms, 1,960 k-points): 29 s on 16 vCPUs (AMD EPYC).", "Our DFT code, r²SCAN single point with electric field gradients (10 atoms, 864 k-points): 53 s on 4 vCPUs (AMD EPYC).", "Our DFT code, r²SCAN single point (10 atoms, 432 k-points): 43 s on 4 vCPUs (AMD EPYC).", "Together these used 14 vCPU-minutes."]}}